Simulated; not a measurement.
{"material": "Immm Ti₃B₄(001) on I4/mcm CuAl₂(101)", "family": "joints between two conductors", "design": {"substrate": "CuAl2", "film": "Ti3B4", "fit": 1}, "method": "One abrupt interface between two stoichiometric slabs in vacuum, at 0 K, with the film strained to the substrate. Indices are on the axes of each space group's standard setting. Each crystal was relaxed beforehand in r²SCAN+rVV10 in VASP. The learned potential PET-MAD ranked its faces and endings, and with D3 chose the arrangement, and but for magnetic metals and some other magnets set the film's thinning and inner displacements and each slab's far face, which DFT holds as they are. r²SCAN+rVV10 in our DFT code (PAW, 480 eV, dipole correction) relaxed up to 6 Å on each side of the interface, and the same atoms of each slab alone, for up to three pairs of endings. The values are those of the pair with the highest work of separation less the cost of its two cuts, which is the potential's less what the bare slabs gain in DFT.", "check_against_measurements": {"summary": "The works were compared with published values for 30 pairs. The 6 pairs of solid elements, whose values rest on estimated surface energies, were 0.27 J/m² off (root mean square), but the 24 of a metal on a carbide, nitride or boride, mostly measured as liquid drops and then raised by 28% (the median by which the solid metals' calculated surface energies exceed their liquids' measured surface tensions), were 1.3 J/m² too high on average, and their differences hardly beat predicting none (1.15 against 1.26 J/m²). The work functions of 41 faces, nearly all of elements, were 0.31 eV off, and 0.11 eV too low on average. Works between other compounds, and the distance, are unchecked. About a fifth of the library was added after this comparison: most of its magnets, ordered alloys and semimetals, every crystal of over 24 atoms, and those with Pr, Nd or a noble gas.", "properties": {"work of separation": {"bar": "missed, with an error in a change of 1.18 J/m², against a bar of 0.45 and 1.44 for predicting no change", "least_change_taken_as_resolved": "1.45 J/m²"}, "contact potential": {"bar": "missed, with an error in a change of 0.41 eV, against a bar of 0.30 and 0.82 for predicting no change", "least_change_taken_as_resolved": "0.45 eV"}}}, "warnings": ["Nothing tests how far the two crystals would react in time, or whether this interface could be grown. Other faces, endings or oxygen contents can give very different values."], "substrate": {"formula": "CuAl2", "space_group": "I4/mcm", "lattice_lengths_A": [5.99, 5.99, 4.791], "face": "(101)", "cells_in_the_ending": 1, "outer_planes_before_relaxing": "Al, Cu at 0.3 Å, Al at 0.7 Å, Al at 1.9 Å", "on_the_relaxed_bare_face": "each element's outermost atom lies at a depth of 0.0 Å for Al and 0.3 Å for Cu", "bare_work_function_eV": 4.67}, "film": {"formula": "Ti3B4", "space_group": "Immm", "lattice_lengths_A": [3.033, 3.254, 13.715], "face": "(001)", "cells_in_the_ending": 1, "outer_planes_before_relaxing": "Ti, B at 0.7 Å, B at 1.7 Å, Ti at 2.5 Å", "on_the_relaxed_bare_face": "each element's outermost atom lies at a depth of 0.0 Å for Ti and 0.7 Å for B", "note": "The lattice lengths are the unstrained crystal's, and the bare levels the strained film's.", "bare_work_function_eV": 3.95}, "fit": "12 cells of Ti₃B₄(001) on 5 of CuAl₂(101), with [100] along [010], in 114.9 Å² and 273 atoms; the film is strained by −1.3% and −1.8% in the plane and +0.7% along its normal", "values": {"work_of_separation_J_per_m2": 2.95, "shortest_distance_across_A": 2.27, "contact_potential_eV": -0.72}, "standard_errors": {}, "definitions": {"work_of_separation_J_per_m2": "The energy to part the interface into two relaxed slabs, with the film still strained.", "shortest_distance_across_A": "The shortest distance between an atom of the substrate and one of the film.", "contact_potential_eV": "The film's work function less the substrate's, on the bare faces that join."}, "search": ["the learned potential PET-MAD, with D3's dispersion, relaxed 32 placings, and has a work of separation of 3.67 J/m² for this one", "CuAl₂ ends, before relaxing and in one cell of its face, in Al, Cu at 0.3 Å, Al at 0.7 Å, Al at 1.9 Å", "Ti₃B₄ ends, before relaxing and in one cell of its face, in Ti, B at 0.7 Å, B at 1.7 Å, Ti at 2.5 Å"], "other_endings": [], "bonding": "shortest distance across 2.27 Å (B–Cu, the film's atom first); contacts within 1.17 times their covalent radii and 0.7 Å of both atoms' shortest: B–Cu 1.7 per nm² at 2.27–2.40 Å, Ti–Cu 11.3 per nm² at 2.45–3.14 Å, Ti–Al 30.5 per nm² at 2.58–3.06 Å", "structure": {"cell_A": [[-3.687, 4.721, 0.0], [-16.957, -9.442, 0.0], [0.0, 0.0, 38.4]], "symbols": "Al Cu Al Al Cu Al Al Cu Al Al Cu Al Al Cu Al Al Cu Al Al Cu Al Al Cu Al Al Cu Al Al Cu Al Al Cu Al Al Cu Al Al Cu Al Al Cu Al Al Cu Al Al Cu Al Al Cu Al Al Cu Al Al Cu Al Al Cu Al Al Cu Al Al Cu Al Al Cu Al Al Cu Al Al Cu Al Al Cu Al Al Cu Al Al Cu Al Al Cu Al Al Cu Al Al Cu Al Al Cu Al Al Cu Al Al Cu Al Al Cu Al Ti B B Ti B B Ti Ti B B Ti B B Ti Ti B B Ti B B Ti Ti B B Ti B B Ti Ti B B Ti B B Ti Ti B B Ti B B Ti Ti B B Ti B B Ti Ti B B Ti B B Ti Ti B B Ti B B Ti Ti B B Ti B B Ti Ti B B Ti B B Ti Ti B B Ti B B Ti Ti B B Ti B B Ti Ti B B Ti B B Ti Ti B B Ti B B Ti Ti B B Ti B B Ti Ti B B Ti B B Ti Ti B B Ti B B Ti Ti B B Ti B B Ti Ti B B Ti B B Ti Ti B B Ti B B Ti Ti B B Ti B B Ti Ti B B Ti B B Ti Ti B B Ti B B Ti", "substrate_atoms": 105, "positions_from_the_learned_potential_A": [[-13.64, -0.97, 6.55], [-14.0, -3.36, 6.74], [-11.55, -2.74, 7.12], [-11.63, -0.26, 8.31], [-15.26, -4.36, 8.67], [-14.08, -2.16, 9.02], [-11.7, -2.77, 10.18], [-10.44, -0.56, 10.54], [-14.05, -4.61, 10.86], [-14.08, -2.19, 12.05], [-11.65, -1.5, 12.39], [-11.57, -4.03, 12.73], [-14.09, -4.68, 13.88], [-12.85, -2.41, 14.22], [-10.43, -1.73, 14.55], [-11.58, -4.08, 15.58], [-13.96, -3.46, 16.05], [-12.58, -1.2, 16.47], [-10.35, -1.88, 18.1], [-15.04, -4.57, 17.96], [-12.7, -3.48, 18.24], [-8.77, -0.97, 6.55], [-9.14, -3.36, 6.74], [-6.68, -2.74, 7.12], [-6.76, -0.26, 8.31], [-10.4, -4.36, 8.67], [-9.21, -2.16, 9.02], [-6.83, -2.77, 10.18], [-5.58, -0.56, 10.54], [-9.19, -4.61, 10.86], [-9.22, -2.19, 12.05], [-6.78, -1.5, 12.39], [-10.39, 0.7, 12.73], [-9.21, -4.62, 13.87], [-8.02, -2.32, 14.23], [-5.54, -1.59, 14.62], [-10.52, 0.75, 15.49], [-9.23, -3.32, 16.01], [-7.89, -1.25, 16.48], [-5.71, -1.89, 18.14], [-10.45, -4.44, 17.69], [-8.17, -3.76, 18.23], [-3.91, -0.97, 6.55], [-7.96, 1.37, 6.74], [-5.5, 1.98, 7.12], [-1.89, -0.26, 8.31], [-9.22, 0.36, 8.67], [-4.34, -2.16, 9.02], [-5.65, 1.95, 10.18], [-4.4, 4.16, 10.54], [-8.01, 0.11, 10.86], [-4.35, -2.19, 12.05], [-5.6, 3.22, 12.39], [-5.52, 0.7, 12.73], [-8.03, 0.15, 13.84], [-6.8, 2.32, 14.28], [-4.35, 2.91, 14.68], [-5.62, 0.76, 15.93], [-8.13, 1.36, 16.02], [-3.22, -1.25, 16.55], [-4.9, 2.41, 18.13], [-9.53, 0.24, 17.56], [-7.29, 0.67, 18.26], [-19.69, -5.69, 6.55], [-3.09, 1.37, 6.74], [-17.59, -7.47, 7.12], [-17.67, -4.98, 8.31], [-4.35, 0.36, 8.67], [-3.16, 2.56, 9.02], [-17.75, -7.49, 10.18], [-16.49, -5.28, 10.54], [-3.14, 0.11, 10.86], [-3.17, 2.53, 12.05], [-17.7, -6.22, 12.39], [-0.66, 0.7, 12.73], [-3.19, 0.09, 13.99], [-1.95, 2.21, 14.28], [-16.43, -6.67, 14.57], [-0.6, 0.57, 15.86], [-3.14, 1.28, 16.32], [-18.79, -5.98, 16.37], [-16.26, -6.42, 17.27], [-3.31, 0.2, 18.5], [-18.13, -7.76, 18.27], [-14.82, -5.69, 6.55], [-15.18, -8.08, 6.74], [-16.42, -2.74, 7.12], [-12.8, -4.98, 8.31], [-16.44, -9.08, 8.67], [-15.26, -6.88, 9.02], [-16.57, -2.77, 10.18], [-11.62, -5.28, 10.54], [-18.92, -4.61, 10.86], [-15.26, -6.91, 12.05], [-12.83, -6.22, 12.39], [-16.44, -4.03, 12.73], [-18.96, -4.67, 13.93], [-14.0, -7.23, 14.28], [-15.25, -1.85, 14.58], [-16.36, -4.17, 15.72], [-15.07, -8.26, 16.28], [-13.64, -5.94, 16.44], [-14.94, -1.91, 17.73], [-19.88, -4.93, 18.29], [-17.16, -3.21, 18.27], [-10.87, -5.82, 31.85], [-12.38, -1.3, 31.15], [-13.98, -4.45, 30.23], [-13.64, -2.29, 29.35], [-13.98, -4.45, 28.46], [-14.9, -3.27, 27.54], [-12.72, -3.47, 26.81], [-12.38, -1.3, 25.03], [-10.88, -5.83, 24.3], [-13.64, -2.29, 23.38], [-15.83, -2.1, 22.49], [-13.63, -2.28, 21.62], [-12.73, -3.47, 20.71], [-14.9, -3.26, 20.04], [-8.36, -3.86, 31.85], [-9.86, 0.67, 31.15], [-11.46, -2.48, 30.23], [-11.12, -0.32, 29.35], [-11.46, -2.48, 28.46], [-12.38, -1.3, 27.54], [-10.2, -1.5, 26.81], [-9.86, 0.66, 25.03], [-8.35, -3.85, 24.28], [-11.12, -0.31, 23.36], [-9.61, -4.84, 22.49], [-11.14, -0.32, 21.56], [-10.22, -1.5, 20.68], [-12.49, -1.27, 19.84], [-5.84, -1.89, 31.85], [-7.34, 2.63, 31.15], [-8.94, -0.52, 30.23], [-8.6, 1.65, 29.35], [-8.94, -0.52, 28.46], [-9.86, 0.66, 27.54], [-7.68, 0.47, 26.81], [-7.34, 2.63, 25.03], [-5.84, -1.9, 24.29], [-8.61, 1.65, 23.37], [-7.09, -2.87, 22.46], [-8.58, 1.67, 21.59], [-7.64, 0.5, 20.72], [-9.82, 0.67, 19.97], [-3.32, 0.08, 31.85], [-1.14, -0.12, 31.15], [-6.42, 1.45, 30.23], [-2.4, -1.11, 29.35], [-6.42, 1.45, 28.46], [-7.34, 2.63, 27.54], [-5.16, 2.43, 26.81], [-1.14, -0.12, 25.03], [-3.32, 0.07, 24.32], [-2.4, -1.11, 23.41], [-4.58, -0.91, 22.51], [-2.4, -1.11, 21.66], [-5.16, 2.43, 20.8], [-7.28, 2.69, 19.95], [-17.76, -7.4, 31.85], [-15.57, -7.6, 31.15], [-3.9, 3.42, 30.23], [-16.83, -8.58, 29.35], [-3.9, 3.42, 28.46], [-1.14, -0.12, 27.54], [-19.6, -5.04, 26.81], [-15.57, -7.6, 25.03], [-17.75, -7.4, 24.3], [-16.82, -8.57, 23.38], [-2.05, 1.06, 22.51], [-16.82, -8.57, 21.6], [-19.59, -5.03, 20.72], [-1.14, -0.19, 20.04], [-12.72, -3.46, 31.85], [-10.54, -3.66, 31.15], [-15.82, -2.09, 30.23], [-11.8, -4.65, 29.35], [-15.82, -2.09, 28.46], [-13.05, -5.63, 27.54], [-10.88, -5.83, 26.81], [-10.54, -3.66, 25.03], [-12.72, -3.47, 24.3], [-11.8, -4.65, 23.38], [-13.99, -4.46, 22.48], [-11.82, -4.66, 21.61], [-10.89, -5.83, 20.8], [-13.03, -5.66, 19.85], [-10.2, -1.5, 31.85], [-8.02, -1.69, 31.15], [-9.62, -4.84, 30.23], [-9.28, -2.68, 29.35], [-9.61, -4.84, 28.46], [-10.54, -3.66, 27.54], [-8.36, -3.86, 26.81], [-8.02, -1.7, 25.03], [-10.2, -1.5, 24.28], [-9.27, -2.67, 23.36], [-11.46, -2.48, 22.47], [-9.26, -2.65, 21.57], [-8.34, -3.84, 20.68], [-10.54, -3.69, 20.03], [-7.68, 0.47, 31.85], [-5.5, 0.27, 31.15], [-7.1, -2.88, 30.23], [-6.76, -0.71, 29.35], [-7.1, -2.88, 28.46], [-8.02, -1.7, 27.54], [-5.84, -1.89, 26.81], [-5.5, 0.27, 25.03], [-7.68, 0.47, 24.29], [-6.76, -0.72, 23.37], [-8.94, -0.51, 22.47], [-6.75, -0.71, 21.59], [-5.82, -1.88, 20.69], [-8.02, -1.59, 19.83], [-5.16, 2.44, 31.85], [-2.98, 2.24, 31.15], [-4.58, -0.91, 30.23], [-4.24, 1.25, 29.35], [-4.58, -0.91, 28.46], [-5.5, 0.27, 27.54], [-3.32, 0.07, 26.81], [-2.98, 2.24, 25.03], [-5.16, 2.43, 24.32], [-4.24, 1.25, 23.41], [-6.42, 1.45, 22.51], [-4.23, 1.25, 21.66], [-3.3, 0.09, 20.77], [-5.44, 0.28, 20.0], [-19.6, -5.04, 31.85], [-17.42, -5.24, 31.15], [-2.06, 1.06, 30.23], [-18.68, -6.22, 29.35], [-2.06, 1.06, 28.46], [-2.98, 2.24, 27.54], [-17.76, -7.4, 26.81], [-17.42, -5.24, 25.03], [-19.59, -5.03, 24.3], [-18.66, -6.21, 23.38], [-3.89, 3.43, 22.52], [-18.66, -6.21, 21.6], [-17.77, -7.42, 20.74], [-3.01, 2.27, 20.03], [-17.08, -3.07, 31.85], [-14.9, -3.27, 31.15], [-16.5, -6.42, 30.23], [-16.16, -4.25, 29.35], [-16.5, -6.42, 28.46], [-17.42, -5.24, 27.54], [-15.24, -5.43, 26.81], [-14.9, -3.27, 25.03], [-17.08, -3.08, 24.29], [-16.17, -4.26, 23.37], [-18.34, -4.06, 22.46], [-16.19, -4.28, 21.58], [-15.24, -5.45, 20.74], [-17.4, -5.35, 19.83], [-15.24, -5.43, 31.85], [-13.05, -5.63, 31.15], [-18.34, -4.06, 30.23], [-14.32, -6.61, 29.35], [-18.34, -4.06, 28.46], [-15.57, -7.6, 27.54], [-17.08, -3.07, 26.81], [-13.06, -5.63, 25.03], [-15.24, -5.44, 24.28], [-14.32, -6.62, 23.37], [-16.5, -6.42, 22.49], [-14.32, -6.63, 21.57], [-17.1, -3.09, 20.67], [-15.63, -7.57, 19.87]], "relaxed_positions_A": [[-13.64, -0.97, 6.55], [-14.0, -3.36, 6.74], [-11.55, -2.74, 7.12], [-11.63, -0.26, 8.31], [-15.26, -4.36, 8.67], [-14.08, -2.16, 9.02], [-11.7, -2.77, 10.18], [-10.44, -0.56, 10.54], [-14.05, -4.61, 10.86], [-14.08, -2.19, 12.05], [-11.65, -1.5, 12.39], [-11.57, -4.03, 12.73], [-14.08, -4.67, 13.87], [-12.84, -2.41, 14.22], [-10.43, -1.7, 14.55], [-11.57, -4.05, 15.6], [-13.94, -3.43, 16.05], [-12.56, -1.17, 16.48], [-10.32, -1.85, 18.12], [-15.01, -4.54, 17.96], [-12.7, -3.47, 18.27], [-8.77, -0.97, 6.55], [-9.14, -3.36, 6.74], [-6.68, -2.74, 7.12], [-6.76, -0.26, 8.31], [-10.4, -4.36, 8.67], [-9.21, -2.16, 9.02], [-6.83, -2.77, 10.18], [-5.58, -0.56, 10.54], [-9.19, -4.61, 10.86], [-9.22, -2.19, 12.05], [-6.78, -1.5, 12.39], [-10.39, 0.7, 12.73], [-9.21, -4.62, 13.87], [-8.02, -2.32, 14.21], [-5.54, -1.61, 14.62], [-10.51, 0.77, 15.5], [-9.21, -3.31, 16.01], [-7.9, -1.2, 16.44], [-5.7, -1.86, 18.17], [-10.44, -4.4, 17.71], [-8.17, -3.71, 18.26], [-3.91, -0.97, 6.55], [-7.96, 1.37, 6.74], [-5.5, 1.98, 7.12], [-1.89, -0.26, 8.31], [-9.22, 0.36, 8.67], [-4.34, -2.16, 9.02], [-5.65, 1.95, 10.18], [-4.4, 4.16, 10.54], [-8.01, 0.11, 10.86], [-4.35, -2.19, 12.05], [-5.6, 3.22, 12.39], [-5.52, 0.7, 12.73], [-8.04, 0.16, 13.84], [-6.81, 2.32, 14.26], [-4.36, 2.95, 14.69], [-5.61, 0.75, 15.9], [-8.12, 1.37, 16.03], [-3.16, -1.24, 16.52], [-4.94, 2.38, 18.18], [-9.55, 0.3, 17.6], [-7.31, 0.65, 18.29], [-19.69, -5.69, 6.55], [-3.09, 1.37, 6.74], [-17.59, -7.47, 7.12], [-17.67, -4.98, 8.31], [-4.35, 0.36, 8.67], [-3.16, 2.56, 9.02], [-17.75, -7.49, 10.18], [-16.49, -5.28, 10.54], [-3.14, 0.11, 10.86], [-3.17, 2.53, 12.05], [-17.7, -6.22, 12.39], [-0.66, 0.7, 12.73], [-3.18, 0.1, 13.98], [-1.95, 2.22, 14.29], [-16.42, -6.65, 14.58], [-0.58, 0.59, 15.91], [-3.14, 1.29, 16.32], [-18.72, -5.99, 16.39], [-16.15, -6.47, 17.32], [-3.33, 0.16, 18.51], [-18.08, -7.7, 18.33], [-14.82, -5.69, 6.55], [-15.18, -8.08, 6.74], [-16.42, -2.74, 7.12], [-12.8, -4.98, 8.31], [-16.44, -9.08, 8.67], [-15.26, -6.88, 9.02], [-16.57, -2.77, 10.18], [-11.62, -5.28, 10.54], [-18.92, -4.61, 10.86], [-15.26, -6.91, 12.05], [-12.83, -6.22, 12.39], [-16.44, -4.03, 12.73], [-18.95, -4.67, 13.92], [-13.98, -7.22, 14.27], [-15.23, -1.81, 14.58], [-16.32, -4.17, 15.74], [-15.02, -8.28, 16.24], [-13.61, -5.92, 16.43], [-14.92, -1.87, 17.76], [-19.79, -4.87, 18.34], [-17.15, -3.18, 18.29], [-10.87, -5.82, 31.9], [-12.37, -1.29, 31.19], [-13.97, -4.44, 30.28], [-13.63, -2.28, 29.4], [-13.97, -4.44, 28.5], [-14.89, -3.26, 27.58], [-12.71, -3.46, 26.85], [-12.37, -1.3, 25.07], [-10.86, -5.82, 24.33], [-13.63, -2.28, 23.42], [-15.82, -2.09, 22.52], [-13.62, -2.28, 21.65], [-12.71, -3.46, 20.74], [-14.88, -3.27, 20.07], [-8.35, -3.85, 31.9], [-9.85, 0.67, 31.19], [-11.45, -2.48, 30.28], [-11.11, -0.31, 29.4], [-11.45, -2.48, 28.5], [-12.37, -1.3, 27.58], [-10.19, -1.49, 26.85], [-9.85, 0.67, 25.07], [-8.35, -3.85, 24.32], [-11.11, -0.31, 23.4], [-9.6, -4.83, 22.52], [-11.12, -0.32, 21.61], [-10.2, -1.5, 20.73], [-12.47, -1.25, 19.9], [-5.83, -1.88, 31.9], [-7.33, 2.64, 31.19], [-8.93, -0.51, 30.28], [-8.59, 1.66, 29.4], [-8.93, -0.51, 28.5], [-9.85, 0.67, 27.58], [-7.67, 0.47, 26.85], [-7.33, 2.64, 25.07], [-5.83, -1.89, 24.34], [-8.59, 1.66, 23.42], [-7.08, -2.87, 22.5], [-8.58, 1.67, 21.64], [-7.65, 0.49, 20.78], [-9.81, 0.66, 20.01], [-3.31, 0.08, 31.9], [-1.13, -0.11, 31.19], [-6.41, 1.46, 30.28], [-2.39, -1.1, 29.4], [-6.41, 1.46, 28.5], [-7.33, 2.64, 27.58], [-5.15, 2.44, 26.85], [-1.13, -0.12, 25.07], [-3.31, 0.08, 24.35], [-2.39, -1.1, 23.43], [-4.57, -0.9, 22.53], [-2.39, -1.1, 21.67], [-5.16, 2.44, 20.8], [-7.3, 2.67, 20.0], [-17.75, -7.39, 31.9], [-15.56, -7.59, 31.19], [-3.89, 3.43, 30.28], [-16.82, -8.57, 29.4], [-3.89, 3.43, 28.5], [-1.13, -0.12, 27.58], [-19.59, -5.03, 26.85], [-15.57, -7.59, 25.07], [-17.74, -7.39, 24.33], [-16.82, -8.57, 23.41], [-2.04, 1.07, 22.52], [-16.82, -8.57, 21.63], [-19.58, -5.01, 20.73], [-1.13, -0.18, 20.04], [-12.71, -3.46, 31.9], [-10.53, -3.65, 31.19], [-15.81, -2.08, 30.28], [-11.79, -4.64, 29.4], [-15.81, -2.08, 28.5], [-13.05, -5.62, 27.58], [-10.87, -5.82, 26.85], [-10.53, -3.66, 25.07], [-12.71, -3.46, 24.34], [-11.79, -4.64, 23.42], [-13.97, -4.45, 22.52], [-11.81, -4.65, 21.65], [-10.88, -5.83, 20.82], [-13.03, -5.65, 19.93], [-10.19, -1.49, 31.9], [-8.01, -1.69, 31.19], [-9.61, -4.84, 30.28], [-9.27, -2.67, 29.4], [-9.6, -4.84, 28.5], [-10.53, -3.66, 27.58], [-8.35, -3.85, 26.85], [-8.01, -1.69, 25.07], [-10.19, -1.49, 24.32], [-9.26, -2.67, 23.4], [-11.45, -2.47, 22.5], [-9.25, -2.65, 21.62], [-8.33, -3.84, 20.72], [-10.52, -3.69, 20.05], [-7.67, 0.48, 31.9], [-5.49, 0.28, 31.19], [-7.09, -2.87, 30.28], [-6.75, -0.71, 29.4], [-7.09, -2.87, 28.5], [-8.01, -1.69, 27.58], [-5.83, -1.89, 26.85], [-5.49, 0.28, 25.07], [-7.67, 0.47, 24.33], [-6.75, -0.71, 23.42], [-8.93, -0.5, 22.52], [-6.74, -0.7, 21.64], [-5.81, -1.88, 20.74], [-8.0, -1.6, 19.92], [-5.15, 2.44, 31.9], [-2.97, 2.25, 31.19], [-4.57, -0.9, 30.28], [-4.23, 1.26, 29.4], [-4.57, -0.9, 28.5], [-5.49, 0.28, 27.58], [-3.31, 0.08, 26.85], [-2.97, 2.25, 25.07], [-5.15, 2.44, 24.34], [-4.23, 1.26, 23.43], [-6.41, 1.46, 22.54], [-4.23, 1.26, 21.67], [-3.3, 0.09, 20.78], [-5.45, 0.28, 20.04], [-19.59, -5.03, 31.9], [-17.41, -5.23, 31.19], [-2.05, 1.07, 30.28], [-18.67, -6.21, 29.4], [-2.05, 1.07, 28.5], [-2.97, 2.25, 27.58], [-17.75, -7.39, 26.85], [-17.41, -5.23, 25.07], [-19.59, -5.03, 24.33], [-18.66, -6.2, 23.41], [-3.89, 3.43, 22.53], [-18.66, -6.2, 21.62], [-17.76, -7.4, 20.74], [-3.01, 2.28, 20.04], [-17.07, -3.06, 31.9], [-14.89, -3.26, 31.19], [-16.49, -6.41, 30.28], [-16.15, -4.25, 29.4], [-16.49, -6.41, 28.5], [-17.41, -5.23, 27.58], [-15.23, -5.43, 26.85], [-14.89, -3.26, 25.07], [-17.07, -3.07, 24.33], [-16.16, -4.25, 23.41], [-18.33, -4.05, 22.49], [-16.17, -4.26, 21.63], [-15.23, -5.44, 20.79], [-17.37, -5.32, 19.88], [-15.23, -5.42, 31.9], [-13.05, -5.62, 31.19], [-18.33, -4.05, 30.28], [-14.31, -6.61, 29.4], [-18.33, -4.05, 28.5], [-15.56, -7.59, 27.58], [-17.07, -3.07, 26.85], [-13.05, -5.62, 25.07], [-15.23, -5.43, 24.32], [-14.31, -6.62, 23.41], [-16.49, -6.41, 22.52], [-14.31, -6.62, 21.62], [-17.09, -3.08, 20.71], [-15.61, -7.54, 19.96]], "largest_force_eV_per_A": 0.039}, "run_times": ["structure search with the learned potential PET-MAD and D3 (273 atoms): 530 s on 16 vCPUs (AMD EPYC).", "r²SCAN+rVV10 relaxation of a slab in our DFT code, 3 runs (105 to 273 atoms): 291 to 1,419 s each on 16 vCPUs (AMD EPYC).", "r²SCAN+rVV10 single point of a slab in our DFT code (273 atoms): 305 s on 60 vCPUs (AMD EPYC).", "r²SCAN+rVV10 single point of a slab in our DFT code, 2 runs (105 to 168 atoms): 86 to 214 s each on 16 vCPUs (AMD EPYC, Intel Xeon)."]}